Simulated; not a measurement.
{"formula": "Ca5Ge3O11", "space_group": "P-1", "property": "Bader charges", "method": {"name": "r²SCAN, with Bader's analysis of the density", "program": "our DFT code", "known_error": "In our tests on over 100 crystals, our DFT code's and VASP's mean charges of an element differed by 0.01 e in the median, and by about 0.3 e at most, in perchlorates, where our DFT code's match a calculation with all the electrons."}, "notes": ["Sites are numbered by element in the order of the structure's list, and are given only where an element's atoms differ by 0.05 e or more.", "A Bader charge is not an oxidation state: in a salt it's usually smaller, and in an alloy it also counts how the atoms share the space.", "Our own script averages the atoms' charges, and gives any maximum of the density on a bond between two like atoms of a non-metal or metalloid to those atoms.", "The remaining notes are on the crystal's structure and ground state.", "The gap in r²SCAN is typically 20 to 30% too narrow, by our tests."], "structure": {"cell": {"a": 6.959, "b": 6.983, "c": 11.016, "alpha": 85.4, "beta": 84.54, "gamma": 77.55}, "sites": [["Ca", "2i", 0.0044, 0.0318, 0.2433], ["Ca", "2i", 0.0753, 0.4511, 0.7543], ["Ca", "2i", 0.289, 0.7013, 0.0043], ["Ca", "2i", 0.3177, 0.6741, 0.4934], ["Ca", "2i", 0.4589, 0.0941, 0.7673], ["Ge", "2i", 0.194, 0.1829, 0.4636], ["Ge", "2i", 0.2063, 0.2138, 0.0158], ["Ge", "2i", 0.4536, 0.4268, 0.2674], ["O", "2i", 0.0103, 0.6868, 0.8948], ["O", "2i", 0.025, 0.7119, 0.6053], ["O", "2i", 0.1322, 0.1525, 0.8766], ["O", "2i", 0.165, 0.1577, 0.6211], ["O", "2i", 0.2473, 0.578, 0.2114], ["O", "2i", 0.2833, 0.9664, 0.3876], ["O", "2i", 0.2934, 0.994, 0.1027], ["O", "2i", 0.3657, 0.3415, 0.4237], ["O", "2i", 0.3737, 0.3617, 0.9629], ["O", "2i", 0.3996, 0.778, 0.7956], ["O", "2i", 0.4089, 0.427, 0.6695]], "relaxed_in": "r²SCAN", "starting_structure": "a measured one from the Crystallography Open Database"}, "values": {"mean_charges_e": {"Ca": 1.62, "Ge": 2.4, "O": -1.39}, "charges_of_unlike_sites_e": {"O1": -1.4, "O2": -1.41, "O3": -1.42, "O4": -1.38, "O5": -1.36, "O6": -1.4, "O7": -1.4, "O8": -1.38, "O9": -1.38, "O10": -1.36, "O11": -1.4}, "mean_basin_volumes_Å3": {"Ca": 12.1, "Ge": 8.1, "O": 15.9}}, "ground_state": {"method": "r²SCAN", "program": "our DFT code", "energy_above_hull_meV_per_atom": 10, "magnetic_order": "none"}, "run_times": {"this_property": ["Our DFT code, r²SCAN single point with Bader charges (38 atoms, 90 k-points): 39 s on 16 vCPUs (AMD EPYC)."]}}